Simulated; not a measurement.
{"material": "amorphous Ta₆₅Zr₂₇Si₈ oxide", "family": "amorphous high-κ oxides", "design": {"base": "Ta", "second": "Zr", "second_percent": 27, "third": "Si", "third_percent": 8, "fourth": null, "fourth_percent": 0, "nitrogen": 0}, "nominal_atomic_percent": {"O": 69.92, "Si": 2.41, "Ta": 19.55, "Zr": 8.12}, "method": "One cell of this glass, which learned potentials quenched from the melt and DFT then relaxed. One cell's values scatter about the glass's. Springs kept the hot anions from pairing. So fast a quench leaves more disorder than a real glass has, and the composition may really crystallise or unmix. VASP then calculated the cells in r²SCAN+rVV10 at one k-point, without spin. A cell counts as relaxed if no force is over 0.15 eV/Å. A learned potential proposes how the ions follow a strain or a field, and directions in which it slides are pinned. That can leave one cell's modulus a fifth too high. The moduli are Voigt's averages, an upper bound. Neighbours are counted within 1.32 times the cation's usual distance to its three nearest anions, and their means are over the cations. The mean bond length averages each kind of bond's median. The formation energy is from the elements' crystals and molecules, whose runs had their own cutoff and k-meshes, with no correction. The electrons' responses are plain r²SCAN's. The spectrum is of independent electrons on a finer mesh, with the empty bands raised by HSE06's shift. Tauc's line is fitted where α is 30,000 to 200,000 per cm, and no gap is given where it ends well below the cells' lowest transitions. The index is at 633 nm, from ε∞ in a finite field, with that spectrum's dispersion.", "check_against_measurements": {"summary": "Against measurements on dense films and bulk glasses of oxides and oxynitrides, this method's mean error, and its root-mean-square error in a change, were: density 1% low and 5% (45 cases); Young's modulus 18% low and 21% (29 cases); index 1% high and 3% (34 cases); dielectric constant κ 3% low and 37% (76 cases); Tauc gap 13% low and 23% (31 cases, and 1 with no value). Over amorphous materials of all sorts, they were 1% high and 2% for 50 bond lengths, and 1% high and 13% for 53 coordination numbers. No formation energy or thermal conductivity was compared.", "properties": {"density": {"bar": "met", "least_change_taken_as_resolved": "12%"}, "Young's modulus": {"bar": "missed, with an error in a change of 21% (23% among films), against a bar of 11% and 64% for predicting no change", "least_change_taken_as_resolved": "26%"}, "refractive index": {"bar": "missed, with an error in a change of 4.1% among films, against a bar of 3.5% and 19% for predicting no change", "least_change_taken_as_resolved": "7%"}, "dielectric constant κ": {"bar": "missed, with an error in a change of 37% (45% among films), against a bar of 15% and 90% for predicting no change", "least_change_taken_as_resolved": "57%"}, "Tauc gap": {"bar": "missed, with an error in a change of 23%, against a bar of 9% and 39% for predicting no change", "least_change_taken_as_resolved": "26%"}, "mean bond length": {"bar": "missed, with an error in a change of 2.7% among films, against a bar of 2% and 22% for predicting no change", "least_change_taken_as_resolved": "4%"}, "mean coordination number": {"bar": "missed, with an error in a change of 13% (15% among films), against a bar of 10% and 69% for predicting no change", "least_change_taken_as_resolved": "17%"}}}, "atoms_in_the_cell": {"O": 70, "Si": 2, "Ta": 20, "Zr": 8}, "density_g_per_cm3": 7.124, "youngs_modulus_gpa": 109.495, "mean_coordination": 5.9, "mean_bond_length_angstrom": 2.0, "formation_energy_ev_per_atom": -3.179, "bulk_modulus_gpa": 80.455, "shear_modulus_gpa": 43.001, "failures": [], "structure_from_the_learned_potential": {"cubic_cell_side_angstrom": 11.024, "positions_angstrom": {"O": [[1.301, 9.912, 1.636], [9.668, 0.685, 9.944], [9.614, 3.08, 5.367], [5.084, 4.854, 6.78], [5.432, 9.208, 3.862], [8.18, 4.034, 2.115], [6.292, 5.076, 0.55], [0.821, 4.541, 7.836], [0.004, 9.985, 8.121], [4.769, 0.961, 4.188], [1.831, 1.285, 2.318], [7.673, 10.658, 8.945], [3.591, 4.645, 0.57], [7.224, 7.543, 5.074], [10.569, 2.224, 0.861], [3.755, 10.458, 2.337], [6.663, 2.997, 7.97], [6.628, 9.694, 6.554], [6.725, 0.856, 1.667], [3.027, 8.164, 3.127], [9.9, 8.428, 10.477], [8.724, 8.638, 8.035], [3.737, 9.688, 5.847], [1.733, 2.858, 10.364], [7.561, 2.574, 4.189], [0.737, 5.002, 5.495], [3.254, 0.405, 8.593], [10.051, 8.451, 2.766], [9.929, 4.596, 10.398], [5.224, 3.097, 2.424], [0.712, 1.865, 8.36], [1.095, 7.34, 0.908], [1.929, 7.355, 6.434], [9.343, 10.067, 5.124], [8.336, 10.019, 0.427], [9.519, 5.793, 7.416], [4.344, 6.129, 9.296], [9.89, 1.21, 3.341], [6.185, 5.373, 3.745], [6.722, 8.149, 1.933], [1.554, 5.393, 10.511], [4.335, 7.082, 1.298], [5.201, 9.71, 0.429], [2.54, 2.571, 6.793], [7.179, 0.213, 4.425], [5.169, 9.383, 8.657], [1.247, 9.246, 4.536], [3.008, 8.707, 10.163], [9.115, 6.042, 4.047], [4.124, 3.329, 9.023], [2.948, 0.355, 0.084], [3.271, 4.997, 3.477], [7.606, 4.72, 5.845], [4.402, 6.979, 5.222], [8.853, 6.426, 0.647], [9.525, 3.106, 8.052], [0.516, 7.065, 8.814], [5.786, 0.925, 9.748], [1.258, 2.862, 4.323], [8.136, 1.115, 6.796], [8.107, 2.728, 10.669], [5.238, 0.866, 6.735], [6.403, 6.904, 7.413], [7.008, 7.957, 10.037], [10.804, 0.908, 5.915], [10.428, 7.818, 5.983], [10.473, 4.051, 3.135], [1.415, 3.935, 1.786], [0.966, 6.58, 3.474], [7.28, 5.028, 9.141]], "Si": [[2.101, 4.091, 0.324], [2.466, 0.02, 1.576]], "Ta": [[8.749, 4.253, 3.986], [6.157, 1.708, 3.199], [1.454, 4.759, 3.703], [2.621, 2.133, 8.569], [8.048, 4.536, 0.336], [9.57, 9.874, 9.252], [6.069, 6.128, 5.477], [0.218, 2.24, 2.564], [4.082, 10.23, 9.961], [6.584, 1.118, 7.924], [8.918, 1.076, 5.066], [0.89, 8.306, 2.569], [0.399, 6.235, 7.125], [6.809, 8.562, 8.103], [7.952, 8.18, 0.548], [5.313, 4.7, 8.572], [2.947, 8.197, 5.094], [4.784, 8.844, 2.122], [5.478, 10.514, 5.264], [8.307, 4.404, 7.617]], "Zr": [[9.072, 7.989, 4.553], [4.915, 5.036, 2.16], [10.778, 6.512, 10.571], [0.54, 2.964, 6.38], [10.506, 2.569, 9.865], [3.122, 6.787, 10.72], [0.061, 9.906, 6.083], [7.53, 0.763, 10.866]]}}, "structure_relaxed_by_dft": {"cubic_cell_side_angstrom": 10.88, "positions_angstrom": {"O": [[1.105, 9.91, 1.517], [9.366, 0.75, 9.56], [9.478, 2.905, 5.188], [5.02, 4.744, 6.63], [4.98, 9.012, 3.763], [7.936, 3.699, 2.17], [6.169, 5.016, 0.732], [1.101, 4.52, 7.671], [10.854, 9.825, 8.024], [4.564, 0.929, 4.195], [1.816, 1.347, 2.262], [7.345, 10.402, 8.905], [3.496, 4.698, 0.62], [7.212, 7.49, 5.09], [10.401, 2.095, 0.783], [3.698, 10.414, 2.136], [6.798, 3.112, 7.85], [6.21, 9.35, 6.571], [6.771, 0.88, 1.897], [2.809, 8.078, 2.764], [9.826, 8.179, 10.197], [8.507, 8.567, 7.821], [3.467, 9.672, 5.728], [1.78, 2.775, 10.202], [7.285, 2.512, 4.442], [0.428, 4.956, 5.402], [3.322, 0.395, 8.348], [9.664, 8.302, 2.404], [9.649, 4.324, 10.118], [4.946, 3.032, 2.398], [0.795, 1.785, 8.164], [1.069, 7.297, 0.7], [2.086, 7.161, 6.042], [9.275, 9.855, 5.031], [8.519, 9.908, 0.346], [9.7, 5.942, 8.025], [4.188, 6.121, 9.168], [9.666, 1.061, 3.235], [6.276, 5.058, 3.87], [6.706, 8.251, 1.936], [1.439, 5.253, 10.377], [4.462, 6.914, 1.356], [5.568, 10.021, 0.389], [2.593, 2.565, 6.595], [7.006, 0.091, 4.441], [4.841, 8.98, 8.717], [1.147, 9.051, 4.317], [3.468, 8.742, 0.03], [8.865, 5.946, 3.778], [4.168, 3.346, 8.898], [2.773, 0.4, 10.807], [3.078, 5.104, 3.476], [7.862, 4.877, 5.992], [4.465, 6.898, 5.01], [8.816, 6.194, 0.628], [9.597, 3.161, 7.756], [1.093, 7.079, 8.68], [5.556, 0.979, 9.578], [1.195, 2.852, 4.242], [8.161, 0.909, 6.813], [7.658, 2.581, 10.574], [5.337, 0.924, 6.636], [6.351, 6.633, 7.496], [7.09, 7.891, 10.068], [10.717, 0.854, 5.786], [10.356, 7.613, 5.969], [10.223, 3.962, 3.012], [1.342, 3.868, 1.771], [0.656, 6.539, 3.315], [7.173, 5.005, 9.269]], "Si": [[2.061, 4.007, 0.331], [2.348, 0.077, 1.455]], "Ta": [[8.501, 4.153, 3.974], [5.95, 1.76, 3.287], [1.251, 4.756, 3.633], [2.692, 2.142, 8.365], [7.849, 4.354, 0.387], [9.342, 9.703, 9.105], [6.039, 6.06, 5.493], [0.127, 2.176, 2.519], [4.197, 10.344, 9.856], [6.62, 1.233, 7.855], [8.786, 0.979, 4.989], [0.762, 8.215, 2.309], [0.679, 6.258, 7.024], [6.613, 8.392, 8.199], [8.148, 8.055, 0.765], [5.291, 4.784, 8.456], [3.009, 8.185, 4.705], [4.731, 8.811, 1.786], [5.318, 10.304, 5.204], [8.387, 4.542, 7.776]], "Zr": [[9.036, 7.799, 4.45], [4.807, 5.012, 2.3], [10.566, 6.258, 10.041], [0.533, 2.924, 6.262], [10.435, 2.414, 9.656], [3.033, 6.729, 10.684], [0.156, 9.759, 5.998], [7.251, 0.595, 0.009]]}}, "run_times": ["melt and quench on the learned potential PET-MAD-S 1.6 (with VASP's single points, to correct its pressure), 6 runs (100 to 103 atoms): 6,705 to 8,490 s each on 4 vCPUs (AMD EPYC, Intel Xeon).", "r²SCAN+rVV10 relaxation in VASP, 6 runs (100 to 103 atoms): 458 to 1,474 s each on 16 vCPUs (AMD EPYC, Intel Xeon).", "r²SCAN response to a field in VASP, 4 runs (100 to 103 atoms): 1,286 to 2,913 s each on 16 vCPUs (AMD EPYC, Intel Xeon).", "r²SCAN+rVV10 force constants in VASP, 4 runs (100 to 103 atoms): 484 to 1,013 s each on 16 vCPUs (AMD EPYC, Intel Xeon).", "r²SCAN+rVV10 elastic constants in VASP, 6 runs (100 to 103 atoms): 869 to 1,639 s each on 16 vCPUs (AMD EPYC, Intel Xeon).", "HSE06 levels in VASP, 4 runs (100 to 103 atoms): 183 to 316 s each on 16 vCPUs (AMD EPYC, Intel Xeon).", "r²SCAN optical spectrum in VASP, 4 runs (100 to 103 atoms): 562 to 920 s each on 16 vCPUs (AMD EPYC, Intel Xeon)."]}